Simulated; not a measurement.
{"formula": "GdN", "space_group": "Fm-3m", "property": "relaxed structure and ground state", "method": {"name": "vdW-DF-cx", "program": "VASP 6.6.1", "in_general": "The crystal is relaxed with density functional theory in VASP, a plane-wave PAW code, using vdW-DF-cx, a nonlocal van der Waals functional, with spin. DFT starts from a learned potential's guess (PET-MAD or PET-OMat) where that lies near the starting structure, and from the starting structure too where the guess goes far. A few collinear magnetic orders are tried wherever a moment survives, and the relaxation keeps the starting symmetry unless such an order lowers it. All this is at 0 K, for perfectly ordered crystals, without zero-point energy, spin–orbit coupling or a Hubbard U. VASP gives the energies, forces and stresses, and our own optimiser moves the atoms and the cell, with the stress corrected for the finite cutoff."}, "caution": "Some of these results are doubtful; see the notes after them.", "values": {"volume_Å3_per_atom": 15.06, "density_g_per_cm3": 9.44, "formation_energy_eV_per_atom": -1.78, "band_gap_eV": 0.0, "magnetic_order": "ferromagnetic", "net_spin_moment_μB_per_formula_unit": 7.0, "largest_atomic_spin_moment_μB": 6.86}, "structure": {"cell": {"a": 4.939}, "sites": [["Gd", "4a", 0, 0, 0], ["N", "4b", 0.5, 0.5, 0.5]], "relaxed_in": "vdW-DF-cx", "starting_structure": "a measured one from the Crystallography Open Database", "before_relaxation": {"space_group": "Fm-3m", "cell": {"a": 4.999}, "sites": [["Gd", "4a", 0, 0, 0], ["N", "4b", 0.5, 0.5, 0.5]]}}, "measured": ["Measured at an unlisted temperature: a = 4.999 Å (Wyckoff, Crystal Structures, volume 1, 1963; COD 9008638). The relaxed volume is 3.6% smaller."], "notes_on_the_results": {"notes": ["Relaxed GdN: space group Fm-3m, 2 atoms in the primitive cell, 15.06 Å³ per atom, 9.44 g/cm³", "Neighbours: Gd has 6 N at 2.47 Å and 12 Gd at 3.49 Å [GdN₆ octahedron]. N has 6 Gd at 2.47 Å.", "Formation energy: −1.780 eV per atom, from hcp Gd (space group P6_3/mmc, antiferromagnetic in vdW-DF-cx, unlike the real metal) and N₂ molecules.", "Magnetism: undecided, since the lowest states are too close to rank with confidence. One has opposed spins and no net moment, and the results here are for another, which is ferromagnetic, with a net moment of 7.00 μB per formula unit (μ₀M = 2.708 T). The pairs that N bridges at over 140° are Gd–N–Gd at 4.94 Å (180°). The moments within atomic spheres, whose radii are about 0.4 of each atom's shortest bond and so grow with it, are Gd 6.86, N −0.09 μB.", "This is the lowest state found from five collinear starts. On the structure relaxed from parallel spins, rougher runs with fewer k-points give the states these energies in meV per Gd, by the share of Gd–Gd pairs that are opposed: parallel, 0; 1/3 at 3.49 Å and 1/3 at 4.94 Å, +4.2; 2/3 at 3.49 Å and none at 4.94 Å, +5.2; 2/3 at 3.49 Å and 1/3 at 4.94 Å, +7.9; half at 3.49 Å and all at 4.94 Å, +8.8. With each relaxed and with the full k-points, the best other state of short period lies 4.5 meV per Gd higher. An order that turns over less often, as with two layers up and two down, or unevenly, as with one spin in four, lies closer to parallel spins, at +3.9 meV per Gd with the full k-points, but isn't counted as the best other state.", "Band gap (vdW-DF-cx): none, as the valence and conduction bands overlap, by at least 0.53 eV. The density of states at the Fermi level, averaged over about 0.1 eV, is 0.05 per eV per atom. Its spin polarisation is 90%, in favour of the majority spin. It is on the verge of being a half-metal, and isn't counted as one: the minority spin has a gap of 0.93 eV, with the Fermi level within 0.05 eV of its upper edge."]}, "run_times": {"this_calculation": ["VASP, vdW-DF-cx single point, 8 runs (spin-polarised): from 18 s (2 atoms, 6×6×6 k-mesh, light settings) to 8.3 min (8 atoms, 1,024 k-points) on 16 vCPUs, summing to 16 min.", "The learned potential PET-OMat, finite-difference Hessian to precondition DFT's relaxation, 4 runs: from 8 s (2 atoms) to 10 s (8 atoms) on 4 vCPUs (Intel Xeon), summing to 35 s.", "VASP, vdW-DF-cx relaxation, 5 runs (spin-polarised, 3 steps): from 1.7 min (2 atoms, 12×12×12 k-mesh) to 11 min (8 atoms, 1,024 k-points) on 16 vCPUs, summing to 21 min.", "VASP, vdW-DF-cx single point with band energies (2 atoms, 16×16×16 k-mesh, bands at 529 k-points, spin-polarised): 70 s on 16 vCPUs (Intel Xeon).", "Together these used 10 vCPU-hours."]}}